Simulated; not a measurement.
{"formula": "CuZn2F6", "space_group": "P4_2/mnm", "property": "phonon spectrum", "method": {"name": "harmonic phonons by finite displacements in r²SCAN", "program": "Our DFT code for the forces and phonopy 4.13 for the dynamical matrices, with our own scripts for the force constants, their interpolation and the sums", "known_error": "In our tests of r²SCAN, 11 of 136 crystals with a measured structure had an imaginary mode, and in 7 crystals whose lowest mode was at 20i to 73i cm⁻¹, VASP's lay within 9 cm⁻¹ of it. Those tests had phonopy's usual interpolation, and not this one, which hasn't been tested against measurement. It's least sure for the softest sound waves, which it can make too stiff or too soft, above all in layers, chains or molecules."}, "notes": ["The force constants are from frozen waves at 8 distinct wavevectors, on a superlattice that is at least 9 Å across.", "Its magnetic state has less symmetry than its space group, as has any distortion that comes with it, which can split modes, and where it makes two kinds of one named point, the softer is listed.", "The LO–TO splitting is from Born charges and ε∞ found by perturbation theory in our DFT code with PBEsol+U, on the crystal as relaxed in PBEsol+U, with a U of 7 eV on Cu, so the longitudinal modes and the highest frequency are less sure than the rest.", "The zone's boundary is listed only where a wave doubles the cell.", "A negative frequency is an imaginary one.", "The remaining notes are on the crystal's structure and ground state.", "r²SCAN can choose the wrong magnetic order, or give one to a crystal that really has none."], "caution": "Some of these results are doubtful; see the notes after them.", "values": {"has_imaginary_modes": true, "most_imaginary_frequency_cm-1": -31, "most_imaginary_at": "A", "highest_frequency_cm-1": 544, "optical_frequencies_at_gamma_cm-1": [58, 58, 62, 94, 94, 121, 121, 129, 134, 145, 152, 152, 175, 175, 186, 194, 194, 195, 205, 205, 211, 211, 215, 222, 224, 229, 252, 252, 256, 279, 279, 293, 308, 308, 341, 343, 353, 370, 370, 386, 402, 402, 407, 407, 420, 420, 448, 450, 491, 508, 532], "frequencies_at_zone_boundary_cm-1": {"A": [-31, -31, 65, 65, 84, 84, 87, 87, 139, 139, 145, 145, 150, 150, 158, 158, 159, 159, 172, 172, 172, 172, 189, 189, 225, 225, 238, 238, 260, 260, 284, 284, 297, 297, 298, 298, 310, 310, 324, 324, 340, 340, 398, 398, 409, 409, 416, 416, 482, 482, 491, 491, 498, 498], "Z": [-19, -19, 48, 48, 88, 88, 104, 104, 105, 105, 130, 130, 154, 154, 167, 167, 168, 168, 185, 185, 196, 196, 199, 199, 236, 236, 240, 240, 240, 240, 248, 248, 260, 260, 318, 318, 343, 343, 360, 360, 376, 376, 398, 398, 412, 412, 419, 419, 450, 450, 469, 469, 524, 524], "M": [-7, -7, 72, 72, 79, 79, 79, 79, 103, 103, 149, 149, 159, 159, 159, 159, 172, 172, 172, 172, 193, 193, 201, 201, 216, 216, 226, 226, 234, 234, 298, 298, 301, 301, 310, 310, 312, 312, 322, 322, 328, 328, 399, 399, 407, 407, 416, 416, 482, 482, 492, 492, 497, 497], "X": [54, 54, 104, 104, 109, 109, 111, 111, 128, 128, 132, 132, 135, 135, 165, 165, 167, 167, 170, 170, 194, 194, 196, 196, 211, 211, 237, 237, 245, 245, 263, 263, 266, 266, 308, 308, 312, 312, 316, 316, 330, 330, 377, 377, 416, 416, 422, 422, 492, 492, 501, 501, 537, 537], "R": [80, 80, 91, 91, 103, 103, 116, 116, 125, 125, 139, 139, 146, 146, 162, 162, 170, 170, 175, 175, 183, 183, 194, 194, 204, 204, 242, 242, 242, 242, 266, 266, 281, 281, 290, 290, 307, 307, 317, 317, 335, 335, 392, 392, 400, 400, 427, 427, 482, 482, 521, 521, 525, 525]}, "dispersion_cm-1": {"(ζ, 0, 0)": {"ζ = 0": [0, 0, 0, 58, 59, 62, 94, 94, 121, 121, 129, 134, 145, 152, 170, 175, 175, 186, 194, 195, 204, 205, 211, 211, 215, 222, 224, 229, 234, 252, 252, 256, 279, 279, 293, 308, 308, 341, 343, 353, 370, 370, 386, 402, 402, 407, 408, 420, 448, 450, 491, 508, 528, 532], "ζ = 1/8*": [-12, 37, 48, 59, 68, 71, 91, 97, 110, 123, 129, 142, 144, 154, 165, 172, 172, 186, 195, 197, 198, 198, 208, 214, 218, 223, 225, 235, 239, 239, 249, 265, 277, 281, 296, 308, 308, 330, 338, 348, 354, 359, 369, 404, 411, 413, 426, 433, 445, 449, 492, 509, 529, 533], "ζ = 1/4*": [11, 64, 71, 87, 87, 88, 95, 99, 106, 125, 128, 140, 150, 155, 158, 161, 167, 181, 185, 186, 193, 202, 214, 218, 219, 222, 224, 225, 236, 248, 248, 269, 271, 287, 299, 306, 309, 316, 327, 332, 335, 342, 369, 401, 408, 415, 436, 438, 458, 464, 494, 510, 532, 536], "ζ = 1/2": [54, 54, 104, 104, 109, 109, 111, 111, 128, 128, 132, 132, 135, 135, 165, 165, 167, 167, 170, 170, 194, 194, 196, 196, 211, 211, 237, 237, 245, 245, 263, 263, 266, 266, 308, 308, 312, 312, 316, 316, 330, 330, 377, 377, 416, 416, 422, 422, 492, 492, 501, 501, 537, 537]}, "(ζ, ζ, 0)": {"ζ = 0": [0, 0, 0, 58, 59, 62, 94, 94, 121, 121, 129, 134, 145, 152, 170, 175, 175, 186, 194, 195, 204, 205, 211, 211, 215, 222, 224, 229, 234, 252, 252, 256, 279, 279, 293, 308, 308, 341, 343, 353, 370, 370, 386, 402, 402, 407, 408, 420, 448, 450, 491, 508, 528, 532], "ζ = 1/12*": [-11, 17, 54, 59, 67, 70, 93, 95, 113, 118, 135, 139, 144, 154, 165, 170, 174, 189, 192, 195, 199, 203, 205, 209, 222, 223, 225, 233, 238, 241, 248, 266, 277, 282, 295, 307, 309, 328, 341, 345, 358, 366, 370, 401, 408, 420, 425, 431, 445, 448, 492, 509, 519, 540], "ζ = 1/4*": [44, 49, 62, 85, 87, 103, 103, 109, 110, 134, 137, 143, 143, 146, 150, 158, 169, 173, 181, 185, 192, 198, 199, 209, 214, 214, 226, 231, 238, 240, 261, 281, 287, 291, 297, 300, 307, 312, 317, 327, 343, 354, 374, 401, 410, 418, 421, 423, 469, 471, 500, 503, 512, 540], "ζ = 1/2": [-7, -7, 72, 72, 79, 79, 79, 79, 103, 103, 149, 149, 159, 159, 159, 159, 172, 172, 172, 172, 193, 193, 201, 201, 216, 216, 226, 226, 234, 234, 298, 298, 301, 301, 310, 310, 312, 312, 322, 322, 328, 328, 399, 399, 407, 407, 416, 416, 482, 482, 492, 492, 497, 497]}, "(0, 0, ζ)": {"ζ = 0": [0, 0, 0, 58, 59, 62, 94, 94, 121, 121, 129, 134, 145, 152, 152, 175, 175, 186, 194, 194, 195, 205, 205, 211, 211, 215, 222, 224, 237, 252, 252, 256, 279, 279, 308, 308, 339, 343, 353, 370, 370, 386, 402, 402, 407, 407, 420, 420, 448, 450, 451, 491, 509, 532], "ζ = 1/4*": [-14, -14, 53, 53, 53, 69, 101, 101, 111, 124, 125, 143, 151, 152, 152, 163, 173, 173, 193, 193, 196, 199, 199, 205, 222, 224, 224, 237, 244, 248, 248, 254, 269, 269, 314, 314, 340, 343, 355, 367, 372, 383, 399, 399, 410, 410, 420, 420, 448, 451, 456, 482, 515, 530], "ζ = 1/2": [-19, -19, 48, 48, 88, 88, 104, 104, 105, 105, 130, 130, 154, 154, 167, 167, 168, 168, 185, 185, 196, 196, 199, 199, 236, 236, 240, 240, 240, 240, 248, 248, 260, 260, 318, 318, 343, 343, 360, 360, 376, 376, 398, 398, 412, 412, 419, 419, 450, 450, 469, 469, 524, 524]}}, "density_of_states": {"bin_width_cm-1": 40, "percent_of_modes": [1, 5, 11, 12, 14, 10, 8, 11, 7, 3, 8, 2, 7, 2], "percent_imaginary": 0.2}, "mean_frequency_cm-1": null, "zero_point_energy_meV_per_atom": null, "vibrational_entropy_J_per_K_mol_atoms": null, "isochoric_heat_capacity_J_per_K_mol_atoms": null}, "structure": {"cell": {"a": 4.616, "c": 9.605}, "sites": [["Cu", "2a", 0, 0, 0], ["Zn", "4e", 0, 0, 0.3324], ["F", "4f", 0.2939, 0.2939, 0], ["F", "8j", 0.3005, 0.3005, 0.3315]], "relaxed_in": "r²SCAN", "starting_structure": "a calculated one from the Alexandria database"}, "ground_state": {"method": "r²SCAN", "program": "our DFT code", "energy_above_hull_meV_per_atom": 20, "magnetic_order": "antiferromagnetic"}, "notes_on_the_results": {"notes": ["For the interpolation, each force constant, apart from the dipoles' part, which is summed by Ewald's method, is shared among its pair's periodic images, with weights that fall as the seventh power of their distance, and the shares are then adjusted to meet Born and Huang's conditions of rotational invariance and zero stress. That leaves the modes at the superlattice's own wavevectors as they were calculated.", "There are imaginary modes at 3 of the 8 wavevectors that were calculated. The lowest calculated mode is 31i cm⁻¹ at A. It has 76% of its kinetic energy on F and 17% on Zn. F moves furthest. So the crystal would distort at 0 K, unless zero-point motion prevents it. Heat can make such a structure stable, which harmonic phonons can't show.", "The optical frequencies at Γ are without the shift of the longitudinal modes, which takes none above the highest.", "The sums over the modes don't count as values, since they need every mode to be real. With every imaginary mode, which is 0.2% of all, taken as a real one of the same size, the sums over the zone give a mean frequency of 255 cm⁻¹, a zero-point energy of 47.3 meV per atom, and at 298 K an entropy of 25.7 and a heat capacity of 21.6 J/(K·mol of atoms).", "The forces are those of its calculated antiferromagnetic order at 0 K.", "The dispersion's lines are in the reciprocal axes of the conventional cell, and run from Γ up to the wave that doubles the primitive cell. A point with * is interpolated, which is least sure for the lowest branches, and can make a real mode imaginary, or an imaginary one real. At ζ = 0 the longitudinal modes have their shift for that direction. On a superlattice under 10 Å across, a low mode with * can be off by half or more, as one was in our test of HfVGe. The moments make some equivalent directions unlike. Each line is only one of those, and its indices don't say which.", "The remaining notes are on the crystal's structure and ground state.", "Without a U, the gap in r²SCAN of a compound with moments on an open d shell can be several times too narrow."]}, "run_times": {"this_property": ["Our DFT code, r²SCAN single point, 132 runs (spin-polarised): from 22 s (36 atoms, 64 k-points) to 2.0 min (72 atoms, 32 k-points) on 16 vCPUs (AMD EPYC), summing to 2.0 h.", "Our DFT code, PBEsol+U single point, 2 runs (36 atoms, 24 k-points, spin-polarised): 24 to 44 s each on 4 vCPUs (AMD EPYC).", "Our DFT code, PBEsol+U single point (36 atoms, 90 k-points, spin-polarised): 27 s on 16 vCPUs (AMD EPYC).", "Our DFT code, PBEsol+U search for the lowest filling of the orbitals (36 atoms, 8 k-points, spin-polarised, light settings): 2.0 min on 4 vCPUs (AMD EPYC).", "Our DFT code, PBEsol+U relaxation (36 atoms, 24 k-points, spin-polarised, 5 steps): 17 s on 16 vCPUs (AMD EPYC).", "Our DFT code, PBEsol+U single point with band energies, 2 runs (36 atoms, 90 k-points, spin-polarised): 54 s (bands at 53 k-points) and 58 s (bands at 38 k-points) on 16 vCPUs (AMD EPYC).", "Our DFT code, PBEsol+U DFPT permittivity and Born charges with their ground state (36 atoms, 32 k-points, further k-points of its own for the field's response, spin-polarised): 53 s on 16 vCPUs (AMD EPYC).", "phonopy, phonon spectrum and thermal properties from given force constants (18 atoms): 5 s on 4 vCPUs (AMD EPYC).", "phonopy, phonon spectrum and thermal properties from given force constants (18 atoms): 29 s on 1 vCPU (Intel Xeon).", "phonopy, phonon density of states from given force constants (18 atoms): 6 s on 1 vCPU (Intel Xeon).", "phonopy, phonon dispersion from given force constants (18 atoms): 1 s on 1 vCPU (Intel Xeon).", "Together these used 33 vCPU-hours."]}}